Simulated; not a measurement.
{"formula": "CsAlSiO4", "space_group": "Pna2_1", "property": "dielectric response", "method": {"name": "r²SCAN perturbation theory, at 0 K", "program": "dft", "known_error": "In our tests against measurements, in r²SCAN, electronic permittivities of main-group and closed-shell compounds were typically 4% too high (65 crystals), and static ones under 20 were 4% off (85, mostly measured at room temperature)."}, "notes": ["The indices and the reflectance, at normal incidence, hold well below the gap and above the vibrations, and the polarisability is by Clausius and Mossotti's relation. A single permittivity is a mean over directions, and the single index and the reflectance follow from the mean electronic permittivity. The principal indices are listed lowest first, and the birefringence is their spread.", "Tensors have x along a and y in the plane of a and b, and a Born tensor is that of the atom at its site's listed position, with a row for each direction of the field. An element's sites are numbered in the structure's order.", "The listed frequencies are harmonic, at Γ and transverse, with each degenerate set given once. Stability away from Γ wasn't calculated.", "The static permittivity is for a cell that keeps its shape, so it leaves out any part from a piezoelectric strain.", "The remaining notes are on the crystal's structure and ground state.", "The gap in r²SCAN is typically 20 to 30% too narrow, by our tests."], "values": {"static_permittivity": 6.85, "electronic_permittivity": 2.51, "ionic_permittivity": 4.33, "refractive_index": 1.59, "principal_refractive_indices": [1.585, 1.585, 1.585], "birefringence": 0.001, "reflectance_below_the_gap": 0.051, "electronic_polarisability_Å3_per_formula_unit": 9.18, "static_permittivity_tensor": [[6.68, 0, 0], [0, 6.73, 0], [0, 0, 7.13]], "electronic_permittivity_tensor": [[2.51, 0, 0], [0, 2.51, 0], [0, 0, 2.51]], "born_charges_e": [{"site": "Cs", "mean": 1.33, "tensor": [[1.39, 0, 0], [0, 1.29, 0.04], [0, 0.04, 1.32]]}, {"site": "Al", "mean": 2.72, "tensor": [[2.64, 0.19, -0.02], [0.03, 2.76, -0.07], [0, 0.03, 2.75]]}, {"site": "Si", "mean": 3.09, "tensor": [[3.03, -0.21, -0.03], [-0.04, 3.12, 0.05], [-0.01, 0.01, 3.11]]}, {"site": "O1", "mean": -1.78, "tensor": [[-2.69, 0, 0], [-0.01, -1.28, -0.02], [0, -0.01, -1.37]]}, {"site": "O2", "mean": -1.77, "tensor": [[-1.44, 0.09, -0.03], [0.1, -1.68, 0.51], [-0.03, 0.49, -2.19]]}, {"site": "O3", "mean": -1.81, "tensor": [[-1.48, -0.67, -0.02], [-0.55, -2.59, -0.03], [-0.02, -0.05, -1.36]]}, {"site": "O4", "mean": -1.77, "tensor": [[-1.44, -0.02, 0.1], [0, -1.62, -0.47], [0.11, -0.47, -2.26]]}], "infrared_active_frequencies_cm-1": [45, 49, 53, 57, 58, 60, 62, 72, 75, 81, 100, 103, 106, 113, 126, 140, 149, 162, 189, 220, 222, 231, 253, 286, 323, 341, 344, 354, 373, 377, 384, 390, 420, 423, 426, 442, 448, 528, 542, 594, 600, 663, 663, 667, 673, 676, 682, 722, 961, 961, 961, 978, 986, 1029, 1035, 1045, 1057, 1061, 1124, 1127], "permittivity_that_each_adds": [0.0, 0.0, 0.12, 0.1, 0.0, 0.0, 0.0, 0.87, 0.81, 0.78, 0.05, 0.0, 0.1, 0.0, 0.01, 0.0, 0.0, 0.0, 0.0, 0.0, 0.0, 0.06, 0.0, 0.03, 0.0, 0.01, 0.03, 0.0, 0.02, 0.09, 0.03, 0.03, 0.25, 0.01, 0.25, 0.0, 0.05, 0.01, 0.05, 0.11, 0.0, 0.0, 0.0, 0.0, 0.01, 0.0, 0.0, 0.0, 0.0, 0.0, 0.16, 0.0, 0.11, 0.06, 0.0, 0.04, 0.04, 0.0, 0.0, 0.03], "other_optical_frequencies_cm-1": [45, 56, 64, 70, 78, 196, 255, 269, 310, 328, 351, 382, 408, 442, 589, 678, 751, 961, 1006, 1070, 1117], "highest_polar_longitudinal_frequency_cm-1": 1163}, "measured": ["Measured on CsAlSiO4 (phase not stated): refractive index 1.574 (at 589 nm)."], "structure": {"cell": {"a": 8.938, "b": 9.445, "c": 5.435}, "sites": [["Cs", "4a", 0.0007, 0.2017, 0], ["Al", "4a", 0.1833, 0.5842, -0.0087], ["Si", "4a", 0.19, 0.4154, 0.491], ["O", "4a", 0.0099, 0.4116, 0.4908], ["O", "4a", 0.2483, 1.0132, 0.7661], ["O", "4a", 0.2474, 0.7563, 0.9552], ["O", "4a", 0.2481, 0.9808, 0.2486]], "relaxed_in": "r²SCAN", "starting_structure": "a measured one from the Crystallography Open Database"}, "ground_state": {"method": "r²SCAN", "program": "dft", "energy_above_hull_meV_per_atom": 0, "magnetic_order": "none"}, "notes_on_the_results": {"notes": ["Of the 4.33 that the ions add to the mean permittivity, 0.87 comes from the vibration at 72 cm⁻¹ (kinetic energy 41% O, 37% Cs, 11% Si and 11% Al), 0.81 from that at 75 cm⁻¹ (42% Cs and 40% O) and 0.78 from that at 81 cm⁻¹ (50% Cs, 30% O and 11% Si). The lowest vibration that adds 0.1 or more is at 53 cm⁻¹ (95% Cs), and adds 0.12. The polar vibrations' mean frequency, weighted by what each adds and taken over inverse squares, is 91 cm⁻¹.", "The lowest optical vibration's kinetic energy is 49% Cs and 35% O, and the highest one's 78% O and 19% Si."]}, "run_times": {"this_property": ["r²SCAN DFPT Γ-point phonons, permittivity and Born charges with their ground state (28 atoms, 24 k-points, further k-points of its own for the field's response): 72 s on 16 vCPUs (AMD EPYC)."]}}